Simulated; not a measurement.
{"formula": "SrIr2Si2", "space_group": "Fddd", "property": "relaxed structure and formation energy", "method": {"name": "r²SCAN", "program": "our DFT code", "known_error": "On alloys and other crystals with few anions or none in our tests, it missed measured formation enthalpies by 0.05 eV per atom and volumes by 1.5% on average. Its competing phases and elements may have used any of our builds. Put on one zero, their energies agreed within 0.13 meV per atom in nine of ten, but about one magnetic run in fifty ended in another state."}, "notes": ["A learned potential took the relaxation's first steps, and DFT finished it. No distortion of lower symmetry was looked for, except any that an order of spins or orbitals brings, so the crystal may be unstable against one.", "The values with spin–orbit coupling rest on a further run, with no atom moved. All the others leave it out. In our tests on six compounds, our DFT code and VASP differed by 0.01 eV per atom on average in the coupling's effect on the formation energy.", "The hull is built from a list of measured and predicted phases of these elements, in the same method. Most of those were relaxed by a learned potential and then loosely by DFT, which in a few left the potential's cell as it was.", "In our tests the cohesive energies of 22 transition metals missed by 0.4 eV per atom on average, and a compound carries its elements' errors in proportion.", "The states at the Fermi level are averaged over about 0.1 eV.", "The formation energy is relative to fcc Sr (ferromagnetic in r²SCAN, unlike the real metal; the moments lower that metal by about 8 meV per Sr atom), fcc Ir and diamond Si."], "values": {"formation_energy_eV_per_atom": -0.957, "energy_above_hull_meV_per_atom": 10, "cohesive_energy_eV_per_atom": 6.03, "band_gap_eV": 0.0, "states_at_fermi_level_per_eV_per_atom": 0.25, "unenhanced_sommerfeld_coefficient_mJ_per_K2_per_mol_of_atoms": 0.59, "density_g_per_cm3": 9.1, "volume_Å3_per_atom": 19.28, "magnetic_order": "none", "formation_energy_with_spin_orbit_eV_per_atom": -0.939, "band_gap_with_spin_orbit_eV": 0.0, "states_at_fermi_level_with_spin_orbit_per_eV_per_atom": 0.23, "dimensions_of_bonding": 3, "is_polar": false, "nearest_neighbours_Å": {"Ir–Si": 2.33, "Sr–Si": 3.2}, "neighbours": {"Sr": "10 Si (2 at 3.20, 4 at 3.55 and 4 at 3.56 Å) and 8 Ir (4 at 3.37 and 4 at 3.39 Å)", "Ir": "4 Si (2 at 2.33 and 2 at 2.38 Å), 3 Ir (2 at 2.95 and 1 at 3.02 Å) and 4 Sr (2 at 3.37 and 2 at 3.39 Å)", "Si": "4 Ir (2 at 2.33 and 2 at 2.38 Å), 5 Sr (1 at 3.20, 2 at 3.55 and 2 at 3.56 Å) and 2 Si at 3.32 Å"}, "lowest_mixture_of_other_formulas": [{"formula": "Sr3Ir4Si4", "space_group": "I-43m", "share_of_atoms": 0.579, "formation_energy_eV_per_atom": -0.872, "structure_is_by_analogy": true}, {"formula": "Sr2Ir5Si4", "space_group": "Fmmm", "share_of_atoms": 0.232, "formation_energy_eV_per_atom": -0.846, "structure_is_from": "Alexandria"}, {"formula": "Ir4Si5", "space_group": "P2_1/m", "share_of_atoms": 0.19, "formation_energy_eV_per_atom": -0.716, "structure_is_from": "the Materials Project"}], "energy_above_that_mixture_meV_per_atom": -121}, "structure": {"origin_choice": 2, "cell": {"a": 6.062, "b": 10.094, "c": 12.6}, "sites": [["Sr", "8a", 0.125, 0.125, 0.125], ["Ir", "16g", 0.125, 0.125, 0.505], ["Si", "16f", 0.125, 0.4424, 0.125]], "relaxed_in": "r²SCAN", "before_relaxation": {"source": "a calculated one from the Alexandria database", "space_group": "Fddd", "origin_choice": 2, "cell": {"a": 6.081, "b": 10.141, "c": 12.722}, "sites": [["Sr", "8a", 0.125, 0.125, 0.125], ["Ir", "16g", 0.125, 0.125, 0.5055], ["Si", "16f", 0.125, 0.4414, 0.125]]}}, "notes_on_the_results": {"notes": ["The crystal lies 10 meV per atom above another structure of this formula, one built by analogy with a form of BaIr₂Si₂, in space group P2_1/c. That structure has a formation energy of −0.967 eV per atom and 19.8 Å³ per atom, and is listed with 20 atoms in its primitive cell. On its own mesh of k-points, that structure's gap is zero in r²SCAN.", "The relaxed crystal is itself among the listed phases, one from Alexandria.", "No lower state came from starting with parallel spins.", "It has no gap, as the valence and conduction bands overlap, by at least 0.53 eV.", "With spin–orbit coupling it has no gap, as the valence and conduction bands overlap by at least 0.41 eV. Without it there is none, as they overlap by at least 0.53 eV. The two overlaps come from different k-points, so a change in them needn't all be the coupling's."]}, "run_times": {"relaxation_and_ground_state": ["The learned potential PET-MAD, first guess at the structure, which DFT may not use (10 atoms): 17 s on 4 vCPUs (AMD EPYC).", "Our DFT code, r²SCAN single point, 5 runs (10 atoms): from 10 s (48 k-points, spin-polarised) to 20 s (525 k-points) on 4 vCPUs (AMD EPYC), summing to 75 s.", "Our DFT code, r²SCAN relaxation (10 atoms, 245 k-points, 7 steps): 11 s on 16 vCPUs (AMD EPYC).", "Our DFT code, r²SCAN single point with band energies, 2 runs (10 atoms, 240 k-points): 11 s (bands at 223 k-points) and 22 s (bands at 639 k-points) on 16 vCPUs (AMD EPYC).", "Our DFT code, r²SCAN single point with band energies, 2 runs (10 atoms, 240 k-points): 19 s (bands at 56 k-points) and 20 s (bands at 37 k-points) on 4 vCPUs (AMD EPYC).", "Our DFT code, r²SCAN single point with density of states (10 atoms, 5×5×5 k-mesh, 10×10×10 k-mesh for the density of states): 10 s on 16 vCPUs (AMD EPYC).", "Our DFT code, r²SCAN+SOC single point with density of states (10 atoms, 5×5×5 k-mesh, 10×10×10 k-mesh for the density of states): 24 s on 16 vCPUs (AMD EPYC).", "Our DFT code, r²SCAN+SOC single point with band energies (10 atoms, 5×5×5 k-mesh, bands at 13 k-points): 10 s on 16 vCPUs (AMD EPYC).", "Together these used 32 vCPU-minutes."]}}